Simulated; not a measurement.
{"formula": "Fe2IrSi", "space_group": "Immm", "property": "magnetic ground state among collinear orders", "method": {"name": "r²SCAN", "program": "dft", "known_error": "On metals of V to Ni other than oxides and halides in our tests, it told rightly whether a magnet has a net moment or is an antiferromagnet in 82 of 96, made strong magnets' net moments 14% too large on average, and gave moments to 13 of 22 that have no magnetic order. Its competing phases and elements may have used any of our builds. Put on one zero, their energies agreed within 0.13 meV per atom in nine of ten, but about one magnetic run in fifty ended in another state."}, "notes": ["The moments are spins alone, and a site's is that within a sphere whose radius is about 0.4 of its atom's shortest bond.", "The values with spin–orbit coupling rest on a further run, with no atom moved and the spins started along c. All the others leave it out.", "Moments that are too large can reverse the polarisation's sign, as they do in iron.", "r²SCAN puts the magnetic metals Cr, Fe and Co too low in energy beside many of their compounds, so one that has been made can seem unstable, most of all where that element is among its competing phases.", "In our tests r²SCAN made most magnetic metals' net moments too large, a few by over half. A weak moment can be several times too large, and even a large one may not be real."], "caution": "Some of these results are doubtful; see the notes after them.", "values": {"magnetic_order": "ferromagnetic", "kind_of_order_is_decided_in_this_method": true, "net_moment_μB_per_formula_unit": 5.52, "magnetisation_T": 1.3, "site_moments_μB": {"Fe": 2.79, "Ir": 0.24, "Si": -0.08}, "spin_polarisation_at_fermi_level_percent": -26, "with_spin_orbit": {"sizes_of_spin_moments_μB": {"Fe": 2.79, "Ir": 0.24}, "net_spin_moment_μB_per_formula_unit": 5.52}, "without_it_on_the_same_k_points": {"sizes_of_spin_moments_μB": {"Fe": 2.79, "Ir": 0.24}, "net_spin_moment_μB_per_formula_unit": 5.52}, "list_of_orders": [{"order": "parallel spins", "energy_meV_per_magnetic_atom": 0}, {"order": "spins opposed in none of the Fe–Fe pairs at 2.48 Å, none at 2.83 Å and half at 4.12 Å", "energy_meV_per_magnetic_atom": 13.0}, {"order": "spins opposed in none of the Fe–Fe pairs at 2.48 Å, none at 2.83 Å and all at 4.12 Å", "energy_meV_per_magnetic_atom": 30}, {"order": "spins opposed in half of the Fe–Fe pairs at 2.48 Å, none at 2.83 Å and none at 4.12 Å", "energy_meV_per_magnetic_atom": 187}, {"order": "spins opposed in all of the Fe–Fe pairs at 2.48 Å, none at 2.83 Å and all at 4.12 Å", "energy_meV_per_magnetic_atom": 359}]}, "structure": {"cell": {"a": 2.833, "b": 4.064, "c": 8.579}, "sites": [["Fe", "4i", 0, 0, 0.2595], ["Ir", "2b", 0, 0.5, 0.5], ["Si", "2d", 0.5, 0, 0.5]], "relaxed_in": "r²SCAN", "starting_structure": "a calculated one from the Alexandria database"}, "ground_state": {"method": "r²SCAN", "program": "dft", "energy_above_hull_meV_per_atom": 94}, "notes_on_the_results": {"notes": ["By their coarse meshes of k-points, the list's energies can be several meV off.", "The polarisation is averaged over about 0.1 eV, and is negative since it favours the minority spin.", "The crystal lies 94 meV per atom above another structure of this formula, one from our own calculations in space group P4/nmm.", "This is the lowest state found from 12 collinear starts. The list's distances and energies, per Fe, are from rougher runs with fewer k-points, on the structure relaxed from parallel spins. With the two compared states relaxed and with the full k-points, the best other state of short period (spins opposed in none of the pairs at 2.48 Å, none at 2.83 Å and all at 4.12 Å) lies 31 meV per Fe higher. An order that turns over less often, as with two layers up and two down, or unevenly, as with one spin in four, lies closer to parallel spins, at +13.0 meV per Fe with the full k-points, but isn't counted as the best other state. The list leaves out further states, from +195 up."]}}